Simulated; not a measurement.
{"material": "amorphous SiO₂/largely crystalline HfO₂ with an oxide layer of 50% Sc and 50% Sr", "family": "dipole layers between amorphous silica and largely crystalline hafnia", "design": {"dopant": "Sr", "codopant": "Sc", "share": 50}, "added_cations_1e14_per_cm2": {"Sc": 3.63, "Sr": 3.63}, "method": "Learned potentials made this structure. NEP89 quenched the two films, and PET-MAD relaxed them, and then, with every mass set to 25 u, melted the middle of the stack at 5000 K, held it at 3200 K for 4.5 ps, cooled it to 1400 K in 9 ps and then to 100 K, and relaxed it. r²SCAN at 500 eV (PAW, Γ point, dipole correction) then relaxed it for up to 12 steps, towards 0.12 eV/Å. Atoms tagged 0 stayed where the potentials put them, and those tagged 2 moved as one body. The undoped stacks' and crystalline oxides' values were calculated beforehand in the DFT code, with the same PAW files. A threshold shift is the vacuum step of a blank, which is the same stack with a layer of HfO₂, less this stack's.", "check_against_measurements": "This method missed its check: for six elements, differences between mean shifts were 0.32 V off, where 0.25 was allowed and predicting no change gives 0.44. That supports a large change's direction, and not its size. The other quantities are unchecked. Measured with Sc alone, in other stacks: −0.05 V for a whole film of its oxide, with fixed charge taken out (Adachi et al., ECS Transactions 11(4), 157, 2007). Measured with Sr alone, in other stacks: the most negative of five caps of unknown dose (Kirsch et al., Applied Physics Letters, 2008), whose shifts were 0.25 to 0.6 V in size (Sivasubramani et al., VLSI Symposium 2007).", "limits": "There is no silicon channel, gate metal or fixed charge, and the layer was put at the interface by hand. The potentials have no explicit long-range electrostatics. PET-MAD's energies favour large dipoles more than r²SCAN's do, so it probably exaggerates differences between layers. The slab's free faces can set its gap. The melt's height is fixed by an assumed volume for each oxide, which the added thickness mostly repeats.", "note": "This is one small glass. Its step scatters from glass to glass by 0.6 to 1.2 V, depending on the layer, so only the mean of many is a prediction. A state's shares are as the DFT code divides it among the atoms, and another division would give other shares.", "zero_of_the_shifts": "The blank only adds HfO₂ to HfO₂, which should shift nothing, yet its vacuum step lies 0.26 ± 0.05 V from that of the stack with no layer, for an unknown cause. So the zero of these shifts is unsure by about that much, and those from the blank were mostly more negative than the measured ones.", "threshold_shift_of_all_cells_V": {"mean": -0.715, "standard_error": 0.079, "cells": 128, "mean_from_the_stack_with_no_layer": -0.45}, "r2SCAN": {"vacuum_step_hafnia_less_silica_eV": 0.73, "slab_gap_eV": 3.246, "highest_filled_state_shares": {"O": 0.95, "Si": 0.0, "Hf": 0.05, "Sc": 0.0, "Sr": 0.0}, "lowest_empty_state_shares": {"O": 0.59, "Si": 0.18, "Hf": 0.0, "Sc": 0.15, "Sr": 0.07}, "threshold_shift_V": -2.255, "largest_force_left_eV_per_angstrom": 0.081, "dopants": {"Sc": {"effective_coordination_number": 4.61, "oxygen_bond_angstrom": 2.061, "share_of_its_oxygens_on_Si": 0.4, "share_of_its_oxygens_on_Hf": 0.53}, "Sr": {"effective_coordination_number": 5.25, "oxygen_bond_angstrom": 2.485, "share_of_its_oxygens_on_Si": 0.59, "share_of_its_oxygens_on_Hf": 0.45}}, "Si_O_Si_bridges": 43, "oxygens_on_one_Si": 10, "O_O_bonds": 0}, "structure_from_the_learned_potentials": {"cell_angstrom": [10.5, 10.5, 29.0], "elements": "O Si Si O O O Si O O O O Si O Si Si O Si Si O O O Si Si O O O O O O O O O Si O O O Si Si O O O Si O O O O Si O Si O Si O O O O Si O O Si Si O O Si Si O O Si O Si O O O Hf O O Hf O O Hf O O O Hf Hf Hf O O Hf O O Hf O O Hf O O O Hf O O O O O O Hf Hf O O O O O O O O O O O Hf Hf O O O O O O Hf Hf O O Hf O O Hf Hf Hf O O O O Hf O Hf Hf Hf O O O O Sc O Sc O Sr O Sc Sr O Sr Sr O Sc O", "tags": "110111100111101011111011101101111001010000000011000001100111110010010000122122112221122122111222111111122111211212221221112122122211222221111221111111111111111111", "positions_angstrom": [[1.491, 2.727, 9.97], [1.64, 8.039, 9.55], [0.545, 3.571, 8.913], [1.442, 4.697, 11.751], [10.194, 4.484, 9.95], [8.226, 2.815, 11.636], [3.51, 1.266, 13.348], [4.433, 6.752, 5.326], [5.133, 9.379, 5.822], [9.261, 8.762, 10.677], [4.856, 5.511, 9.577], [8.711, 7.304, 11.158], [0.206, 2.353, 12.331], [8.955, 9.348, 6.962], [3.659, 7.105, 14.186], [5.259, 4.156, 5.382], [1.184, 0.169, 14.94], [9.251, 1.656, 12.106], [0.719, 9.435, 15.878], [4.991, 1.527, 13.912], [5.941, 3.573, 12.315], [8.358, 6.497, 8.216], [2.146, 9.322, 12.418], [6.062, 1.732, 10.253], [2.782, 2.448, 12.457], [4.256, 7.725, 7.763], [8.578, 6.516, 9.769], [0.992, 9.979, 13.385], [6.817, 6.023, 8.14], [4.985, 6.448, 13.405], [8.488, 1.133, 13.442], [2.712, 0.813, 14.774], [5.826, 0.226, 9.572], [9.848, 2.943, 7.938], [9.446, 10.3, 8.176], [2.801, 7.9, 12.963], [4.066, 5.213, 5.76], [1.499, 3.034, 11.626], [5.896, 3.523, 7.792], [5.955, 1.586, 5.866], [10.474, 4.151, 5.649], [6.244, 3.152, 6.246], [1.408, 8.662, 7.999], [2.59, 8.597, 5.758], [10.284, 9.016, 6.037], [8.441, 7.936, 7.536], [6.733, 2.958, 11.045], [9.454, 0.755, 10.754], [6.064, 0.06, 6.48], [7.864, 3.404, 6.06], [1.165, 8.214, 6.466], [2.559, 4.74, 5.312], [1.379, 4.453, 7.815], [7.312, 10.045, 9.649], [3.374, 10.384, 12.486], [1.242, 4.994, 6.264], [0.971, 6.608, 6.295], [2.979, 7.076, 9.673], [0.316, 5.596, 10.947], [8.906, 10.1, 9.773], [4.796, 9.853, 10.339], [7.006, 4.207, 10.056], [9.262, 3.897, 6.724], [3.867, 6.323, 8.553], [1.724, 9.062, 10.833], [5.434, 0.229, 7.98], [4.122, 8.143, 6.165], [0.649, 6.822, 9.912], [6.134, 4.733, 8.853], [9.126, 5.378, 7.366], [7.634, 10.082, 6.323], [3.843, 5.244, 7.359], [3.75, 2.508, 18.463], [5.535, 7.707, 21.871], [5.534, 10.43, 21.678], [0.384, 2.586, 17.45], [9.034, 7.706, 21.87], [7.286, 5.22, 23.632], [0.444, 8.175, 17.47], [7.233, 3.805, 19.763], [9.037, 10.43, 21.678], [0.284, 2.779, 23.682], [9.034, 3.927, 23.259], [9.044, 5.015, 19.518], [7.208, 2.468, 18.106], [3.784, 5.221, 23.633], [9.032, 2.456, 21.87], [3.812, 7.77, 18.487], [3.784, 8.029, 23.685], [7.284, 2.779, 23.688], [9.126, 10.361, 19.448], [0.238, 3.819, 19.124], [2.042, 1.358, 17.997], [9.036, 9.176, 23.261], [0.285, 8.028, 23.684], [0.285, 10.471, 23.635], [0.302, 1.017, 20.07], [1.936, 5.101, 19.52], [5.528, 8.928, 17.917], [7.058, 1.832, 16.009], [7.285, 6.36, 19.943], [7.379, 9.146, 19.688], [8.938, 9.083, 17.649], [0.283, 5.221, 23.633], [2.035, 3.926, 23.259], [7.364, 7.633, 18.216], [4.17, 8.075, 15.346], [3.844, 9.151, 19.903], [7.284, 10.469, 23.635], [3.735, 1.168, 20.031], [3.732, 3.894, 19.866], [9.036, 5.18, 21.675], [2.025, 6.546, 17.96], [2.035, 10.429, 21.678], [5.535, 5.181, 21.677], [5.535, 2.456, 21.872], [7.294, 1.152, 19.844], [5.535, 3.927, 23.26], [7.284, 6.592, 22.159], [9.154, 1.405, 17.942], [9.199, 6.529, 18.17], [0.307, 6.155, 20.124], [2.035, 2.455, 21.87], [8.412, 4.077, 17.615], [3.785, 2.78, 23.686], [3.784, 1.34, 22.161], [5.562, 4.972, 19.588], [7.285, 8.028, 23.687], [2.034, 5.18, 21.676], [2.035, 9.176, 23.26], [2.362, 3.895, 17.609], [0.322, 9.116, 19.349], [0.284, 6.591, 22.158], [5.535, 9.177, 23.261], [0.283, 1.34, 22.16], [2.034, 7.707, 21.868], [3.784, 10.47, 23.636], [2.376, 9.093, 17.84], [5.343, 1.153, 18.042], [1.999, 10.366, 19.518], [3.68, 6.402, 20.022], [7.284, 1.341, 22.161], [3.784, 6.592, 22.159], [5.623, 10.255, 19.555], [2.947, 5.815, 14.857], [5.435, 6.427, 18.16], [5.424, 3.694, 17.863], [0.112, 4.06, 16.134], [8.961, 5.551, 16.298], [7.412, 6.855, 16.311], [1.602, 5.369, 16.234], [0.137, 6.73, 16.031], [8.786, 0.092, 15.754], [9.799, 6.353, 11.98], [6.608, 5.408, 12.922], [5.457, 5.452, 16.009], [7.246, 4.483, 14.513], [4.988, 7.836, 11.248], [4.688, 10.308, 16.024], [0.312, 1.39, 15.528], [6.879, 2.444, 14.16], [7.32, 7.151, 11.951]]}, "structure_after_r2SCAN": {"cell_angstrom": [10.5, 10.5, 29.0], "elements": "O Si Si O O O Si O O O O Si O Si Si O Si Si O O O Si Si O O O O O O O O O Si O O O Si Si O O O Si O O O O Si O Si O Si O O O O Si O O Si Si O O Si Si O O Si O Si O O O Hf O O Hf O O Hf O O O Hf Hf Hf O O Hf O O Hf O O Hf O O O Hf O O O O O O Hf Hf O O O O O O O O O O O Hf Hf O O O O O O Hf Hf O O Hf O O Hf Hf Hf O O O O Hf O Hf Hf Hf O O O O Sc O Sc O Sr O Sc Sr O Sr Sr O Sc O", "tags": "110111100111101011111011101101111001010000000011000001100111110010010000122122112221122122111222111111122111211212221221112122122211222221111221111111111111111111", "positions_angstrom": [[1.479, 2.706, 9.934], [1.628, 8.01, 9.511], [0.545, 3.571, 8.913], [1.433, 4.673, 11.703], [10.167, 4.476, 9.936], [8.175, 2.872, 11.702], [3.427, 1.161, 13.227], [4.433, 6.752, 5.326], [5.133, 9.379, 5.822], [9.275, 8.8, 10.684], [4.857, 5.501, 9.572], [8.72, 7.337, 11.153], [0.148, 2.364, 12.28], [8.955, 9.348, 6.962], [3.48, 6.959, 13.996], [5.259, 4.156, 5.382], [1.051, 0.072, 14.756], [9.21, 1.657, 12.028], [0.476, 9.328, 15.602], [4.924, 1.432, 13.702], [5.833, 3.614, 12.176], [8.358, 6.497, 8.216], [2.068, 9.25, 12.299], [6.154, 1.744, 10.177], [2.724, 2.359, 12.359], [4.256, 7.725, 7.763], [8.581, 6.552, 9.764], [0.897, 9.939, 13.178], [6.817, 6.023, 8.14], [4.888, 6.418, 13.246], [8.39, 0.986, 13.235], [2.608, 0.709, 14.633], [5.846, 0.241, 9.558], [9.848, 2.943, 7.938], [9.446, 10.3, 8.176], [2.665, 7.784, 12.764], [4.066, 5.213, 5.76], [1.459, 3.01, 11.584], [5.896, 3.523, 7.792], [5.955, 1.586, 5.866], [10.474, 4.151, 5.649], [6.244, 3.152, 6.246], [1.408, 8.662, 7.999], [2.59, 8.597, 5.758], [10.284, 9.016, 6.037], [8.441, 7.936, 7.536], [6.728, 2.99, 10.995], [9.4, 0.848, 10.625], [6.064, 0.06, 6.48], [7.864, 3.404, 6.06], [1.165, 8.214, 6.466], [2.559, 4.74, 5.312], [1.379, 4.453, 7.815], [7.294, 9.979, 9.623], [3.344, 10.244, 12.414], [1.242, 4.994, 6.264], [0.971, 6.608, 6.295], [2.974, 7.063, 9.664], [0.312, 5.588, 10.923], [8.888, 10.106, 9.751], [4.775, 9.939, 10.334], [7.074, 4.222, 10.006], [9.262, 3.897, 6.724], [3.867, 6.323, 8.553], [1.674, 9.088, 10.71], [5.434, 0.229, 7.98], [4.122, 8.143, 6.165], [0.646, 6.785, 9.852], [6.134, 4.733, 8.853], [9.126, 5.378, 7.366], [7.634, 10.082, 6.323], [3.843, 5.244, 7.359], [3.486, 2.35, 18.08], [5.271, 7.586, 21.462], [5.269, 10.309, 21.268], [0.145, 2.446, 17.128], [8.77, 7.585, 21.46], [7.022, 5.1, 23.223], [0.163, 7.964, 17.146], [6.968, 3.662, 19.415], [8.773, 10.309, 21.269], [0.02, 2.659, 23.273], [8.77, 3.807, 22.85], [8.788, 4.896, 19.131], [6.971, 2.321, 17.793], [3.519, 5.1, 23.224], [8.768, 2.335, 21.46], [3.557, 7.633, 18.051], [3.519, 7.908, 23.275], [7.02, 2.658, 23.279], [8.869, 10.208, 19.08], [-0.022, 3.692, 18.769], [1.78, 1.2, 17.62], [8.772, 9.056, 22.852], [0.021, 7.908, 23.275], [0.021, 10.35, 23.226], [0.044, 0.885, 19.656], [1.679, 4.967, 19.131], [5.313, 8.772, 17.537], [6.881, 1.658, 15.7], [7.032, 6.219, 19.531], [7.121, 8.999, 19.315], [8.666, 8.918, 17.276], [0.019, 5.1, 23.224], [1.771, 3.806, 22.85], [7.109, 7.493, 17.83], [3.866, 7.903, 15.224], [3.606, 9.001, 19.479], [7.02, 10.349, 23.226], [3.469, 1.022, 19.627], [3.472, 3.748, 19.47], [8.772, 5.06, 21.266], [1.746, 6.375, 17.544], [1.771, 10.308, 21.269], [5.271, 5.06, 21.267], [5.271, 2.335, 21.463], [7.033, 1.011, 19.468], [5.271, 3.806, 22.85], [7.02, 6.471, 21.75], [8.911, 1.258, 17.576], [8.964, 6.396, 17.762], [0.053, 6.044, 19.703], [1.771, 2.334, 21.461], [8.135, 3.948, 17.268], [3.52, 2.659, 23.276], [3.52, 1.22, 21.752], [5.296, 4.825, 19.207], [7.021, 7.908, 23.277], [1.769, 5.06, 21.267], [1.771, 9.056, 22.851], [2.098, 3.736, 17.22], [0.031, 8.962, 18.996], [0.019, 6.47, 21.749], [5.271, 9.056, 22.852], [0.019, 1.22, 21.75], [1.77, 7.586, 21.459], [3.52, 10.35, 23.227], [2.061, 8.907, 17.51], [5.096, 0.996, 17.658], [1.73, 10.211, 19.132], [3.409, 6.274, 19.595], [7.019, 1.22, 21.752], [3.52, 6.471, 21.749], [5.367, 10.097, 19.177], [2.788, 5.606, 14.522], [5.18, 6.264, 17.771], [5.178, 3.52, 17.495], [-0.17, 3.917, 15.792], [8.704, 5.385, 15.908], [7.135, 6.721, 15.912], [1.33, 5.207, 15.848], [-0.116, 6.587, 15.612], [8.642, -0.072, 15.449], [9.819, 6.381, 11.946], [6.569, 5.426, 12.832], [5.212, 5.212, 15.726], [7.219, 4.387, 14.327], [4.982, 7.918, 11.234], [4.725, 10.163, 15.665], [0.148, 1.305, 15.226], [6.815, 2.357, 13.931], [7.322, 7.19, 11.932]]}, "run_times": ["melt and quench of 2 cells with the learned potential PET-MAD, 64 runs (162 atoms): 1,805 to 4,701 s each on 4 vCPUs (AMD EPYC, Intel Xeon).", "r²SCAN relaxation, 128 runs (162 atoms): 118 to 1,779 s each on 16 vCPUs (AMD EPYC, Intel Xeon).", "HSE06 single point, 4 runs (162 atoms): 430 to 992 s each on 16 vCPUs (AMD EPYC, Intel Xeon)."]}